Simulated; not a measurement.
{"formula": "LaTiTa3O11", "space_group": "C2", "property": "refractive index and optical absorption", "method": {"name": "r²SCAN by independent particles, moved to HSE06's gap, without excitons, local fields, phonons or spin–orbit coupling", "program": "dft", "known_error": "In our tests on 54 crystals with direct gaps over 1.2 eV, it missed the refractive index measured below the gap by 3% on average, while Abbe numbers were about a quarter too high, and absorption near the edge was often only half the measured."}, "notes": ["r²SCAN misplaces the f levels of La, so the transitions from or to them are unreliable.", "The onsets share the error of HSE06's gap. In our tests on 35 oxides of early transition metals to which it gave over 4 eV, HSE06's gap was always wider than the measured one, mostly an edge of absorption, by 1.0 eV on average.", "Coordinates of k are in the reciprocal axes of the conventional cell.", "The remaining notes are on the crystal's structure and ground state.", "In a wide-gap oxide of Ti, V, Nb, Ta, Mo or W, the gap in r²SCAN is typically 0 to 15% below the measured edge of absorption, by our tests."], "structure": {"cell": {"a": 6.113, "b": 10.95, "c": 12.292, "beta": 90.24}, "sites": [["La", "2a", 0, 0, 0], ["La", "2b", 0, 0.3336, 0.5], ["Ti", "4c", 0.168, 0.4944, 0.2512], ["Ta", "2a", 0, 0.3356, 0], ["Ta", "2b", 0, 0.0024, 0.5], ["Ta", "4c", 0.1335, 0.1627, 0.2487], ["Ta", "4c", 0.1771, 0.8409, 0.2504], ["O", "4c", 0.0028, 0.9938, 0.7867], ["O", "4c", 0.0077, 0.3313, 0.2864], ["O", "4c", 0.1018, 0.1928, 0.0924], ["O", "4c", 0.1062, 0.1368, 0.4085], ["O", "4c", 0.1079, 0.7721, 0.7478], ["O", "4c", 0.1242, 0.5394, 0.7517], ["O", "4c", 0.1543, 0.4483, 0.0948], ["O", "4c", 0.1591, 0.8822, 0.4068], ["O", "4c", 0.2319, 0.1641, 0.7497], ["O", "4c", 0.2369, 0.8477, 0.0924], ["O", "4c", 0.2414, 0.4818, 0.4049]], "relaxed_in": "r²SCAN", "starting_structure": "a guess, made by putting other elements into another crystal's structure, and relaxing or resizing it with learned potentials"}, "values": {"refractive_index_at_long_wavelengths": 2.15, "electronic_permittivity": 4.61, "refractive_index_at_589_nm": 2.21, "refractive_index_at_589_nm_by_polarisation": {"along b": 2.18, "at 21° from c": 2.19, "at 21° from a": 2.25}, "birefringence_at_long_wavelengths": 0.062, "birefringence_at_589_nm": 0.07, "abbe_number": 27, "onset_of_direct_absorption_at_1_per_μm_eV": 4.67, "onset_above_band_gap_eV": 0.1, "onset_of_direct_absorption_at_10_per_μm_eV": 4.9, "direct_absorption_at_589_nm_per_μm": 0, "efficiency_of_an_ideal_solar_cell_0.5_μm_thick_by_direct_absorption_percent": 0.0}, "ground_state": {"method": "r²SCAN", "program": "dft", "energy_above_hull_meV_per_atom": 0, "magnetic_order": "none"}, "notes_on_the_results": {"notes": ["Every transition is moved up by 1.14 eV, which makes the least direct gap 4.63 eV, as in HSE06. The band gap in HSE06 is 4.58 eV, and without phonons nothing is absorbed between the two.", "The transition across r²SCAN's least direct gap, at a point near k = (0.28, 0, −0.25), is weak: its Kane energy 2|p|²/m is 0.06 eV, as a mean over polarisations. The first transition at that point whose mean Kane energy is 1 eV or more lies 1.28 eV higher.", "The polarisations' onsets lie close together: their spread, from where one reaches 1 per μm to where all do, is 0.07 eV.", "Up to 12 eV, the mean ε₂, smoothed by 0.1 eV, has a peak of 6.0 at 6.9 eV.", "Spin–orbit coupling, which is left out, narrows the band gap by 0.10 eV, but hardly changes the least direct one."]}, "run_times": {"this_property": ["HSE06 single point with band energies (32 atoms, 18 k-points, bands at 6 k-points): 58 s on 16 vCPUs (AMD EPYC).", "r²SCAN single point with independent-particle optics (32 atoms, 48 k-points, 283 bands, k·p interpolation between the k-points): 78 s on 16 vCPUs (AMD EPYC).", "r²SCAN single point with independent-particle optics (32 atoms, 48 k-points, 1 k-point for the optics, 113 empty bands): 39 s on 16 vCPUs (AMD EPYC).", "Together these used 47 vCPU-minutes."]}}